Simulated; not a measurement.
{"formula": "Ba3BP3O12", "space_group": "Ibca", "property": "band gap", "method": {"name": "HSE06, without phonons or spin–orbit coupling, but for the values that name the coupling", "program": "dft"}, "notes": ["Coordinates of k are in the reciprocal axes of the conventional cell."], "structure": {"cell": {"a": 7.094, "b": 14.318, "c": 22.33}, "sites": [["Ba", "8d", 0.25, 0.0676, 0], ["Ba", "16f", 0.1496, 0.1133, 0.3238], ["B", "8e", 0, 0.25, 0.0833], ["P", "8d", 0.25, 0.3226, 0], ["P", "16f", 0.1624, 0.1231, 0.1597], ["O", "16f", -0.0014, 0.1645, 0.1177], ["O", "16f", 0.0516, 0.0752, 0.2095], ["O", "16f", 0.0982, 0.1175, 0.4719], ["O", "16f", 0.1714, 0.2502, 0.5463], ["O", "16f", 0.2078, 0.2002, 0.8185], ["O", "16f", 0.2284, 0.0516, 0.878]], "relaxed_in": "r²SCAN", "starting_structure": "a measured one from the Crystallography Open Database"}, "values": {"band_gap_eV": 6.88, "gap_type": "indirect, but nearly direct", "valence_top_at": "zone-boundary point k = (0, 0, 1)", "conduction_bottom_at": "Γ", "least_direct_gap_eV": 6.89, "least_direct_gap_at": "Γ", "band_gap_with_spin_orbit_eV": 6.88}, "ground_state": {"method": "r²SCAN", "program": "dft", "energy_above_hull_meV_per_atom": 3, "band_gap_eV": 5.8, "magnetic_order": "none"}, "notes_on_the_results": {"notes": ["At their nearest, the two edges' k-points lie 0.28 Å⁻¹ apart.", "Spin–orbit coupling doesn't change the gap in r²SCAN on this structure, and so is taken not to change HSE06's."], "on_the_method": {"known_error": "In our tests on 19 crystals other than halides to which it gave over 6 eV, HSE06 missed the measured gap, mostly an edge of absorption, by 0.65 eV on average, and was usually too narrow."}}, "run_times": {"this_property": ["HSE06 single point with band energies (76 atoms, 9 k-points, bands at 5 k-points): 1.7 min on 32 vCPUs (AMD EPYC).", "r²SCAN+SOC single point with band energies (76 atoms, 12 k-points, with a search for the band edges over many further k-points): 2.9 min on 16 vCPUs (AMD EPYC).", "Together these used 1.7 vCPU-hours.", "Of these, the runs added for a study of the band edges with spin–orbit coupling (methods run: r²SCAN+SOC) used 47 vCPU-minutes.", "A calculation may also rest on runs that weren't added for it."]}}